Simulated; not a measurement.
{"formula": "Cs2RbAlAs2", "space_group": "Ibam", "property": "effective masses", "method": {"name": "r²SCAN+rVV10 without spin–orbit coupling or phonons, as the bare bands' conductivity masses, averaged over each edge's carriers at 300 K", "program": "The DFT code and BoltzTraP2 26.3.1", "known_error": "In our tests against HSE06 with spin–orbit coupling, r²SCAN's mean masses were 8% off for the electrons of 12 semiconductors and 13% off for the holes of nine, which were mostly too light."}, "notes": ["A carrier's mass is the harmonic mean over directions.", "The distance to the next band is the least at one k-point, among the states within 0.1 eV of the edge."], "caution": "The crystal's structure or ground state is in some doubt; see the notes after the results.", "values": {"electron_mass_mₑ": 0.22, "electron_masses_by_direction_mₑ": {"along a": 0.17, "along b": 0.25, "along c": 0.28}, "electron_density_of_states_mass_mₑ": 0.22, "effective_density_of_conduction_states_at_300_K_per_cm3": 2.5e+18, "conduction_bottom_at": "Γ", "distance_to_the_next_conduction_band_eV": 0.53, "hole_mass_mₑ": 0.85, "hole_masses_by_direction_mₑ": {"along a": 0.56, "along c": 0.65, "along b": 5.1}, "hole_density_of_states_mass_mₑ": 1.3, "effective_density_of_valence_states_at_300_K_per_cm3": 3.8e+19, "valence_top_at": "Γ", "distance_to_the_next_valence_band_eV": 0.33}, "structure": {"cell": {"a": 7.968, "b": 15.682, "c": 6.771}, "sites": [["Cs", "8j", 0.2325, 0.3231, 0], ["Rb", "4a", 0, 0, 0.25], ["Al", "4b", 0.5, 0, 0.25], ["As", "8j", 0.1706, 0.585, 0]], "relaxed_in": "r²SCAN+rVV10", "starting_structure": "a calculated one from the Alexandria database"}, "ground_state": {"method": "r²SCAN+rVV10", "program": "dft", "energy_above_hull_meV_per_atom": 1, "magnetic_order": "none"}, "notes_on_the_results": {"notes": ["The remaining notes are on the crystal's structure and ground state.", "At its size, the gap in r²SCAN+rVV10 is typically 20 to 40% too narrow, by our tests, and can be under half the real one."]}, "run_times": {"this_property": ["r²SCAN+rVV10 single point with band energies, 6 runs (12 atoms, 48 k-points): from 5 s (bands at 30 k-points) to 20 s (bands at 320 k-points) on 16 vCPUs, summing to 79 s.", "BoltzTraP2, band interpolation and Boltzmann transport (12 atoms, 4 bands, 492 irreducible k-points): 9 s on 4 vCPUs (Intel Xeon).", "Together these used 22 vCPU-minutes."]}}